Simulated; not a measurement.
{"formula": "Ba2BiScTi2O9", "space_group": "Cmmm", "property": "Bader charges", "method": {"name": "r²SCAN, with Bader's analysis of the density", "program": "our DFT code", "known_error": "In our tests on over 100 crystals, our DFT code's and VASP's mean charges of an element differed by 0.01 e in the median, and by about 0.3 e at most, in perchlorates, where our DFT code's match a calculation with all the electrons."}, "notes": ["Sites are numbered by element in the order of the structure's list, and are given only where an element's atoms differ by 0.05 e or more.", "A Bader charge is not an oxidation state: in a salt it's usually smaller, and in an alloy it also counts how the atoms share the space.", "Our own script averages the atoms' charges, and gives any maximum of the density on a bond between two like atoms of a non-metal or metalloid to those atoms.", "The values leave out spin–orbit coupling.", "The remaining notes are on the crystal's structure and ground state.", "With spin–orbit coupling a gap in r²SCAN is usually too narrow, so it needn't be nearer the real one than the gap without."], "structure": {"cell": {"a": 5.712, "b": 16.889, "c": 4.007}, "sites": [["Ba", "4i", 0, 0.3331, 0], ["Bi", "2a", 0, 0, 0], ["Sc", "2c", 0.5, 0, 0.5], ["Ti", "4j", 0, 0.1659, 0.5], ["O", "2b", 0.5, 0, 0], ["O", "4f", 0.25, 0.25, 0.5], ["O", "4i", 0, 0.1631, 0], ["O", "8q", 0.2294, 0.0831, 0.5]], "relaxed_in": "r²SCAN", "starting_structure": "a calculated one from the Alexandria database"}, "values": {"mean_charges_e": {"Ba": 1.57, "Bi": 1.92, "Sc": 2.08, "Ti": 2.33, "O": -1.31}, "charges_of_unlike_sites_e": {"O1": -1.35, "O2": -1.33, "O3": -1.3, "O4": -1.3}, "mean_basin_volumes_Å3": {"Ba": 20.7, "Bi": 18.4, "Sc": 7.7, "Ti": 6.8, "O": 12.4}}, "ground_state": {"method": "r²SCAN", "program": "our DFT code", "energy_above_hull_meV_per_atom": 87, "magnetic_order": "none"}, "notes_on_the_results": {"notes": ["The remaining notes are on the crystal's structure and ground state.", "Without spin–orbit coupling, a wide gap in r²SCAN of an oxide of Bi is typically within about 10% of the measured edge of absorption."]}, "run_times": {"this_property": ["Our DFT code, r²SCAN single point with Bader charges (15 atoms, 224 k-points): 23 s on 4 vCPUs (AMD EPYC)."]}}